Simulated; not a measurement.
{"formula": "RbLi2ScSb2", "space_group": "P-3m1", "property": "band gap", "method": {"name": "HSE06, without phonons or spin–orbit coupling, but for the values that name the coupling", "program": "dft", "known_error": "In our tests on 27 semiconductors to which it gave under 1 eV, HSE06 missed the measured gap by 0.2 eV on average."}, "notes": ["HSE06's band edges were sought on its k-mesh, at points where the ground state's bands lie at or near their edges, and where its own levels pointed to a narrower gap. So a place that symmetry doesn't fix is usually taken from those bands, and is only rough.", "The change that spin–orbit coupling makes to the gap is from HSE06 made self-consistent with it.", "In our tests on 16 gaps under 4 eV, HSE06 with the coupling was 0.2 eV narrower than measured on average, and it can be 1 eV narrower in an ionic crystal.", "Coordinates of k are in the reciprocal axes of the conventional cell."], "values": {"band_gap_eV": 0.96, "gap_type": "indirect", "valence_top_at": "near k = (0.06, 0.06, 0)", "conduction_bottom_at": "M", "least_direct_gap_eV": 1.08, "least_direct_gap_at": "Γ", "band_gap_with_spin_orbit_eV": 0.81, "least_direct_gap_with_spin_orbit_eV": 0.86}, "structure": {"cell": {"a": 4.611, "c": 8.68}, "sites": [["Rb", "1a", 0, 0, 0], ["Li", "2d", "1/3", "2/3", 0.3301], ["Sc", "1b", 0, 0, 0.5], ["Sb", "2d", "1/3", "2/3", 0.6861]], "relaxed_in": "r²SCAN+rVV10", "starting_structure": "a calculated one, made by putting other elements into a structure from the Materials Project or the Crystallography Open Database and relaxing it with the learned potential PET-OMat"}, "ground_state": {"method": "r²SCAN+rVV10", "program": "dft", "energy_above_hull_meV_per_atom": 37, "band_gap_eV": 0.64, "band_gap_with_spin_orbit_eV": 0.51, "magnetic_order": "none"}, "run_times": {"this_property": ["HSE06 single point with band energies, 2 runs (6 atoms): 8 s (108 k-points, bands at 4 k-points) and 10 s (36 k-points, bands at 1 k-point) on 16 vCPUs.", "HSE06+SOC single point with band energies (6 atoms, 36 k-points, bands at 1 k-point): 46 s on 16 vCPUs (Intel Xeon).", "Together these used 17 vCPU-minutes."]}}